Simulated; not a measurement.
{"material": "amorphous Zr₀.₈Hf₀.₂O₁.₂₂N₀.₅₂ on Ge", "family": "amorphous insulators on silicon, germanium and other cubic channels", "design": {"channel": "Ge", "host": "Zr", "guest": "Hf", "share": 0.2, "nitrogen": 0.3}, "what": "one periodic stack of amorphous Zr₀.₈Hf₀.₂O₁.₂₂N₀.₅₂ and Ge(001), with two interfaces", "formula": "Hf9Zr37Ge88N28O66", "method": "A stack is periodic, with two abrupt interfaces on Ge(001), and has no native oxide, interlayer, hydrogen or fixed charge. The insulator has just enough extra anions to take the electrons of the faces' cut bonds. The insulator was melted and quenched between the faces by the learned potential PET-MAD, with every mass set to 25 u, under restraints that keep the channel whole, its back bonds free of anions, the anions apart and the film unpolarised. Then r²SCAN relaxed it for up to about eight steps at one k-point, with the channel's inner planes held, and lined up the two sides by the potentials at their atoms. The insulator's edges are medians over 6 cells of the glass alone, which PET-MAD quenched and r²SCAN relaxed. They are from PBE0 with 1/ε∞ of exact exchange, in one snapshot of PET-MAD's zero-point and 300 K vibrations. The channel's edges are HSE06's at r²SCAN's lattice, with the valence edge raised as spin–orbit coupling raises r²SCAN's. The code is our DFT code, but for the channel's lattice and spin–orbit shift and the glass's ε∞, which are VASP's.", "check_against_measurements": {"summary": "This method failed its check, against internal photoemission from one group on 12 channels and photoemission from seven groups on silicon. Between channels, a change in the insulator's conduction edge over the channel's valence edge was 0.68 eV off (root mean square), where 0.5 was allowed and predicting no change gives 0.70. A change of insulator was 0.69 eV off for electrons, against 0.64, and 0.87 for holes, against 0.92. Without silica, both were about twice as far off as predicting no change. Against internal photoemission, the conduction edges of insulators other than silica lay 0.5 eV too low on silicon, on average, and 0.5 eV too high on germanium. Barriers for holes were 0.7 eV too high on average, and Al₂O₃'s and HfO₂'s on silicon 0.9 to 2.3 eV too high. Nine of the alloy channels weren't compared, SiGe among them. The channel's gap, which the barrier for electrons subtracts, is unchecked, as are the density, the permittivity and the bonds.", "properties": {}}, "caveats": ["The potential feels no long-range field, and it sets where the ions near the interface end up, and so the interface's dipole. Melting eight pairs again in r²SCAN moved their mean barriers by up to 0.7 eV, and the standard errors leave that out.", "A stack has a gap if r²SCAN gives it over 0.3 eV at its one k-point. The others are averaged in, and the mean is unsound if they are the majority.", "By our own rule, a cell is partly crystallised if its cations' strongest Bragg peak is over half a perfect crystal's. Glassy ones have 0.15 to 0.4 of it, and some lie between.", "The hybrid's gaps of these glasses can miss those of real films by about 2 eV either way. Silica's is 9.9 eV against a measured 8.9 (Afanas'ev and Stesmans, 2000)."], "this_stack": {"electron_barrier_ev": 1.958, "hole_barrier_ev": 1.414, "r2scan_gap_at_one_k_point_ev": 0.493}, "mean_of_all_stacks": {"electron_barrier_ev": 1.471, "hole_barrier_ev": 1.901, "percent_with_a_gap": 60.0}, "partly_crystallised": false, "strongest_bragg_peak_of_the_cations": 0.279, "mean_atom_of_the_channel_faces": {"bonds_to_insulator_anions": 1.875, "bonds_to_insulator_cations": 0.062, "bonds_along_the_face": 0.125, "share_with_under_four_bonds": 0.0}, "largest_force_left_ev_angstrom": 0.106, "quench_ps": 13.8, "structure_from_learned_potential": {"lattice_angstrom": [[11.361, 0.0, 0.0], [0.0, 11.361, 0.0], [0.0, 0.0, 31.559]], "sites_fractional": [["Ge", 0.0644, 0.0397, 0.4573], ["Ge", 0.2296, 0.2254, 0.4527], ["Ge", 0.0336, 0.5169, 0.443], ["Ge", 0.2101, 0.7279, 0.4582], ["Ge", 0.5417, 0.0103, 0.4597], ["Ge", 0.7421, 0.233, 0.4462], ["Ge", 0.5506, 0.5398, 0.4553], ["Ge", 0.7547, 0.7481, 0.4466], ["Ge", 0.1384, 0.369, 0.4022], ["Ge", 0.3864, 0.1194, 0.4129], ["Ge", 0.1315, 0.8789, 0.408], ["Ge", 0.3802, 0.6356, 0.4137], ["Ge", 0.6271, 0.3806, 0.4057], ["Ge", 0.8964, 0.1201, 0.4094], ["Ge", 0.6291, 0.8776, 0.405], ["Ge", 0.8844, 0.6264, 0.4023], ["Ge", 0.0026, 0.2511, 0.3602], ["Ge", 0.259, 0.0017, 0.3628], ["Ge", 0.0041, 0.7581, 0.3602], ["Ge", 0.2634, 0.5056, 0.3626], ["Ge", 0.4981, 0.2513, 0.3628], ["Ge", 0.758, 0.0035, 0.3621], ["Ge", 0.4988, 0.7525, 0.3623], ["Ge", 0.7538, 0.5014, 0.36], ["Ge", 0.125, 0.125, 0.315], ["Ge", 0.375, 0.375, 0.315], ["Ge", 0.125, 0.625, 0.315], ["Ge", 0.375, 0.875, 0.315], ["Ge", 0.625, 0.125, 0.315], ["Ge", 0.875, 0.375, 0.315], ["Ge", 0.625, 0.625, 0.315], ["Ge", 0.875, 0.875, 0.315], ["Ge", 0.0, 0.0, 0.27], ["Ge", 0.25, 0.25, 0.27], ["Ge", 0.0, 0.5, 0.27], ["Ge", 0.25, 0.75, 0.27], ["Ge", 0.5, 0.0, 0.27], ["Ge", 0.75, 0.25, 0.27], ["Ge", 0.5, 0.5, 0.27], ["Ge", 0.75, 0.75, 0.27], ["Ge", 0.125, 0.375, 0.225], ["Ge", 0.375, 0.125, 0.225], ["Ge", 0.125, 0.875, 0.225], ["Ge", 0.375, 0.625, 0.225], ["Ge", 0.625, 0.375, 0.225], ["Ge", 0.875, 0.125, 0.225], ["Ge", 0.625, 0.875, 0.225], ["Ge", 0.875, 0.625, 0.225], ["Ge", 0.0, 0.25, 0.18], ["Ge", 0.25, 0.0, 0.18], ["Ge", 0.0, 0.75, 0.18], ["Ge", 0.25, 0.5, 0.18], ["Ge", 0.5, 0.25, 0.18], ["Ge", 0.75, 0.0, 0.18], ["Ge", 0.5, 0.75, 0.18], ["Ge", 0.75, 0.5, 0.18], ["Ge", 0.125, 0.125, 0.135], ["Ge", 0.375, 0.375, 0.135], ["Ge", 0.125, 0.625, 0.135], ["Ge", 0.375, 0.875, 0.135], ["Ge", 0.625, 0.125, 0.135], ["Ge", 0.875, 0.375, 0.135], ["Ge", 0.625, 0.625, 0.135], ["Ge", 0.875, 0.875, 0.135], ["Ge", 0.9959, 0.0025, 0.0836], ["Ge", 0.2426, 0.2589, 0.0901], ["Ge", 0.0002, 0.4971, 0.0866], ["Ge", 0.2408, 0.7596, 0.0909], ["Ge", 0.4852, 0.0135, 0.092], ["Ge", 0.7585, 0.2467, 0.0875], ["Ge", 0.496, 0.4977, 0.0905], ["Ge", 0.7493, 0.7548, 0.0937], ["Ge", 0.1306, 0.3712, 0.0374], ["Ge", 0.3693, 0.1466, 0.0442], ["Ge", 0.1259, 0.8763, 0.0376], ["Ge", 0.3651, 0.6315, 0.0511], ["Ge", 0.6276, 0.3738, 0.0472], ["Ge", 0.8769, 0.1303, 0.0317], ["Ge", 0.6253, 0.8919, 0.0565], ["Ge", 0.8707, 0.6376, 0.0474], ["Ge", 0.0409, 0.2247, 0.981], ["Ge", 0.2482, 0.0241, 0.997], ["Ge", 0.0023, 0.7321, 0.9948], ["Ge", 0.2334, 0.5374, 0.9986], ["Ge", 0.5215, 0.2389, 0.9979], ["Ge", 0.6957, 0.0252, 0.0018], ["Ge", 0.5196, 0.7466, 0.0166], ["Ge", 0.7209, 0.535, 0.0068], ["N", 0.3623, 0.2112, 0.6827], ["N", 0.8722, 0.9615, 0.7919], ["Hf", 0.0782, 0.5709, 0.7915], ["Zr", 0.4702, 0.6458, 0.9372], ["Zr", 0.7208, 0.0378, 0.7609], ["N", 0.088, 0.9141, 0.866], ["O", 0.8234, 0.5427, 0.5635], ["O", 0.1267, 0.1637, 0.6794], ["N", 0.0299, 0.5856, 0.7307], ["O", 0.5159, 0.4796, 0.5058], ["O", 0.2099, 0.4152, 0.6759], ["N", 0.8242, 0.0684, 0.5618], ["Zr", 0.711, 0.0586, 0.6503], ["O", 0.5894, 0.3326, 0.7479], ["N", 0.3456, 0.1988, 0.5914], ["O", 0.2155, 0.4764, 0.7566], ["N", 0.5929, 0.3959, 0.6587], ["O", 0.5861, 0.8053, 0.899], ["O", 0.4541, 0.7721, 0.8155], ["O", 0.1714, 0.7596, 0.7815], ["O", 0.7476, 0.7866, 0.5553], ["O", 0.3341, 0.0044, 0.9493], ["O", 0.5768, 0.0435, 0.875], ["O", 0.9986, 0.8427, 0.5812], ["O", 0.105, 0.031, 0.7648], ["Zr", 0.5012, 0.2414, 0.6362], ["Hf", 0.5077, 0.9579, 0.9283], ["O", 0.5233, 0.7584, 0.6574], ["O", 0.7866, 0.2317, 0.643], ["O", 0.0596, 0.5169, 0.5713], ["Zr", 0.8903, 0.2861, 0.7818], ["O", 0.3414, 0.6024, 0.6473], ["Zr", 0.0163, 0.03, 0.821], ["N", 0.5851, 0.0944, 0.6022], ["O", 0.8203, 0.9881, 0.8929], ["O", 0.7295, 0.278, 0.8916], ["O", 0.3038, 0.9563, 0.6867], ["O", 0.4517, 0.5372, 0.7225], ["Zr", 0.8742, 0.9079, 0.5369], ["O", 0.1837, 0.7288, 0.89], ["O", 0.6131, 0.5754, 0.6003], ["Zr", 0.72, 0.4195, 0.6094], ["Hf", 0.7639, 0.8397, 0.914], ["N", 0.0362, 0.5452, 0.8895], ["Zr", 0.5529, 0.6415, 0.8424], ["O", 0.8113, 0.7407, 0.7384], ["O", 0.0439, 0.2528, 0.749], ["O", 0.0518, 0.9182, 0.6964], ["Zr", 0.9514, 0.8763, 0.6436], ["O", 0.3898, 0.6539, 0.8802], ["Zr", 0.0054, 0.7304, 0.8789], ["N", 0.6613, 0.6443, 0.4776], ["O", 0.2372, 0.5912, 0.8261], ["Zr", 0.6804, 0.6392, 0.5448], ["O", 0.6629, 0.6072, 0.7023], ["Zr", 0.3279, 0.4246, 0.8042], ["N", 0.2448, 0.7554, 0.5936], ["Zr", 0.5151, 0.5651, 0.663], ["N", 0.3234, 0.5396, 0.9508], ["Zr", 0.9256, 0.1732, 0.5983], ["N", 0.2767, 0.2892, 0.5028], ["Zr", 0.2085, 0.8921, 0.7397], ["N", 0.7919, 0.4686, 0.9597], ["O", 0.2799, 0.0307, 0.5306], ["N", 0.6904, 0.9461, 0.7064], ["Zr", 0.2284, 0.5535, 0.893], ["O", 0.5207, 0.3369, 0.9538], ["O", 0.0099, 0.4122, 0.8135], ["N", 0.5728, 0.099, 0.975], ["O", 0.1357, 0.0976, 0.9624], ["O", 0.9242, 0.7642, 0.9423], ["Hf", 0.9977, 0.0926, 0.7145], ["O", 0.5184, 0.9517, 0.5107], ["Zr", 0.8074, 0.7861, 0.7988], ["Zr", 0.3474, 0.8023, 0.6471], ["O", 0.595, 0.5533, 0.899], ["O", 0.3632, 0.9345, 0.8739], ["O", 0.5818, 0.3281, 0.5775], ["Zr", 0.8618, 0.5797, 0.7109], ["O", 0.3372, 0.4645, 0.5734], ["O", 0.3548, 0.9546, 0.6069], ["Zr", 0.1837, 0.8918, 0.5564], ["O", 0.3197, 0.9306, 0.7905], ["O", 0.4473, 0.8072, 0.9683], ["Zr", 0.6865, 0.195, 0.5438], ["N", 0.8541, 0.4744, 0.6537], ["Zr", 0.2658, 0.0911, 0.645], ["O", 0.0361, 0.978, 0.5102], ["Zr", 0.9467, 0.4059, 0.5384], ["Zr", 0.2056, 0.1813, 0.5508], ["Zr", 0.9394, 0.5921, 0.6177], ["O", 0.5294, 0.0642, 0.7739], ["O", 0.1626, 0.1517, 0.8635], ["N", 0.8354, 0.1704, 0.7311], ["O", 0.7705, 0.892, 0.6313], ["Zr", 0.7218, 0.3034, 0.6991], ["O", 0.5064, 0.1879, 0.5231], ["O", 0.0457, 0.2646, 0.5597], ["Hf", 0.068, 0.3065, 0.8658], ["N", 0.1209, 0.6097, 0.4753], ["Hf", 0.7549, 0.1312, 0.8617], ["O", 0.6802, 0.6366, 0.7982], ["O", 0.6751, 0.9101, 0.9629], ["O", 0.8152, 0.7428, 0.866], ["Hf", 0.2229, 0.5788, 0.5963], ["N", 0.3311, 0.2739, 0.77], ["O", 0.9721, 0.6972, 0.8161], ["O", 0.6569, 0.8939, 0.806], ["Zr", 0.5943, 0.509, 0.7579], ["O", 0.7613, 0.297, 0.4962], ["N", 0.9356, 0.1923, 0.8403], ["Zr", 0.2112, 0.2945, 0.7194], ["O", 0.667, 0.1061, 0.4715], ["N", 0.6007, 0.1676, 0.6884], ["N", 0.0834, 0.5954, 0.9821], ["Hf", 0.45, 0.0477, 0.5599], ["Zr", 0.4252, 0.3527, 0.537], ["O", 0.2345, 0.387, 0.8609], ["O", 0.7239, 0.1875, 0.8041], ["O", 0.1018, 0.6058, 0.6447], ["Zr", 0.7032, 0.7884, 0.6806], ["Zr", 0.9716, 0.4847, 0.9446], ["N", 0.0295, 0.3141, 0.9325], ["O", 0.2541, 0.747, 0.7012], ["Zr", 0.4932, 0.9513, 0.821], ["O", 0.2355, 0.8068, 0.5052], ["N", 0.6044, 0.6332, 0.987], ["N", 0.4905, 0.4978, 0.8124], ["Zr", 0.6571, 0.4035, 0.9233], ["O", 0.1259, 0.0597, 0.5976], ["O", 0.8378, 0.8462, 0.4788], ["Zr", 0.2085, 0.0141, 0.8961], ["O", 0.9549, 0.4211, 0.4772], ["O", 0.9142, 0.0568, 0.6534], ["N", 0.8797, 0.7165, 0.66], ["Zr", 0.2783, 0.7806, 0.8327], ["Hf", 0.1931, 0.5763, 0.6997], ["O", 0.7972, 0.4276, 0.7479], ["Zr", 0.4717, 0.2007, 0.7376], ["N", 0.8239, 0.3084, 0.5717]]}, "structure_after_r2scan": {"lattice_angstrom": [[11.361, 0.0, 0.0], [0.0, 11.361, 0.0], [0.0, 0.0, 31.559]], "sites_fractional": [["Ge", 0.0617, 0.0349, 0.4563], ["Ge", 0.222, 0.2188, 0.4521], ["Ge", 0.0288, 0.5138, 0.4418], ["Ge", 0.2119, 0.7263, 0.4565], ["Ge", 0.5382, 0.0101, 0.4581], ["Ge", 0.7439, 0.2308, 0.4461], ["Ge", 0.5474, 0.5326, 0.4542], ["Ge", 0.7478, 0.7418, 0.4454], ["Ge", 0.1373, 0.3654, 0.401], ["Ge", 0.3829, 0.1191, 0.4113], ["Ge", 0.1303, 0.8775, 0.4067], ["Ge", 0.38, 0.63, 0.4126], ["Ge", 0.627, 0.3761, 0.4052], ["Ge", 0.8944, 0.117, 0.4088], ["Ge", 0.6266, 0.8761, 0.4037], ["Ge", 0.8803, 0.626, 0.4009], ["Ge", 1.0, 0.2492, 0.3597], ["Ge", 0.2575, 0.9999, 0.3617], ["Ge", 0.0039, 0.7564, 0.3601], ["Ge", 0.2609, 0.5041, 0.3623], ["Ge", 0.497, 0.2499, 0.3623], ["Ge", 0.7566, 0.0024, 0.3619], ["Ge", 0.4969, 0.7507, 0.3616], ["Ge", 0.7519, 0.4992, 0.3595], ["Ge", 0.125, 0.125, 0.315], ["Ge", 0.375, 0.375, 0.315], ["Ge", 0.125, 0.625, 0.315], ["Ge", 0.375, 0.875, 0.315], ["Ge", 0.625, 0.125, 0.315], ["Ge", 0.875, 0.375, 0.315], ["Ge", 0.625, 0.625, 0.315], ["Ge", 0.875, 0.875, 0.315], ["Ge", 0.0, 0.0, 0.27], ["Ge", 0.25, 0.25, 0.27], ["Ge", 0.0, 0.5, 0.27], ["Ge", 0.25, 0.75, 0.27], ["Ge", 0.5, 0.0, 0.27], ["Ge", 0.75, 0.25, 0.27], ["Ge", 0.5, 0.5, 0.27], ["Ge", 0.75, 0.75, 0.27], ["Ge", 0.125, 0.375, 0.225], ["Ge", 0.375, 0.125, 0.225], ["Ge", 0.125, 0.875, 0.225], ["Ge", 0.375, 0.625, 0.225], ["Ge", 0.625, 0.375, 0.225], ["Ge", 0.875, 0.125, 0.225], ["Ge", 0.625, 0.875, 0.225], ["Ge", 0.875, 0.625, 0.225], ["Ge", 0.0, 0.25, 0.18], ["Ge", 0.25, 0.0, 0.18], ["Ge", 0.0, 0.75, 0.18], ["Ge", 0.25, 0.5, 0.18], ["Ge", 0.5, 0.25, 0.18], ["Ge", 0.75, 0.0, 0.18], ["Ge", 0.5, 0.75, 0.18], ["Ge", 0.75, 0.5, 0.18], ["Ge", 0.125, 0.125, 0.135], ["Ge", 0.375, 0.375, 0.135], ["Ge", 0.125, 0.625, 0.135], ["Ge", 0.375, 0.875, 0.135], ["Ge", 0.625, 0.125, 0.135], ["Ge", 0.875, 0.375, 0.135], ["Ge", 0.625, 0.625, 0.135], ["Ge", 0.875, 0.875, 0.135], ["Ge", 0.9962, 0.0001, 0.0838], ["Ge", 0.2428, 0.2569, 0.0899], ["Ge", 0.9995, 0.4968, 0.0864], ["Ge", 0.2416, 0.7574, 0.0903], ["Ge", 0.4869, 0.0109, 0.092], ["Ge", 0.7568, 0.2479, 0.0876], ["Ge", 0.4958, 0.4966, 0.0906], ["Ge", 0.7499, 0.7534, 0.0932], ["Ge", 0.1293, 0.3708, 0.0372], ["Ge", 0.3682, 0.1411, 0.0441], ["Ge", 0.1237, 0.8722, 0.0363], ["Ge", 0.3634, 0.6263, 0.0502], ["Ge", 0.6251, 0.3727, 0.0464], ["Ge", 0.8727, 0.1248, 0.0327], ["Ge", 0.6213, 0.8846, 0.0553], ["Ge", 0.8656, 0.6314, 0.0459], ["Ge", 0.0343, 0.2194, 0.9821], ["Ge", 0.2464, 0.0211, 0.996], ["Ge", 0.9971, 0.7243, 0.9933], ["Ge", 0.2308, 0.5349, 0.997], ["Ge", 0.5182, 0.2346, 0.9983], ["Ge", 0.6909, 0.0191, 0.0015], ["Ge", 0.5163, 0.7396, 0.0153], ["Ge", 0.7158, 0.5309, 0.0038], ["N", 0.3494, 0.1886, 0.6813], ["N", 0.8599, 0.9383, 0.7901], ["Hf", 0.0683, 0.5532, 0.789], ["Zr", 0.464, 0.6464, 0.9341], ["Zr", 0.7089, 0.0168, 0.7596], ["N", 0.0713, 0.8973, 0.8648], ["O", 0.8074, 0.52, 0.5613], ["O", 0.1133, 0.1422, 0.6775], ["N", 0.0192, 0.5618, 0.7283], ["O", 0.5112, 0.4713, 0.5044], ["O", 0.1964, 0.3905, 0.673], ["N", 0.8129, 0.0513, 0.5601], ["Zr", 0.6994, 0.0367, 0.6471], ["O", 0.5766, 0.3109, 0.7448], ["N", 0.3363, 0.1843, 0.5896], ["O", 0.2046, 0.453, 0.7545], ["N", 0.5786, 0.3774, 0.6568], ["O", 0.574, 0.7976, 0.9], ["O", 0.4451, 0.7515, 0.8128], ["O", 0.1568, 0.7347, 0.7791], ["O", 0.7515, 0.7663, 0.5514], ["O", 0.3263, 0.9981, 0.9471], ["O", 0.5606, 0.0301, 0.8736], ["O", 0.9932, 0.8371, 0.5788], ["O", 0.0904, 0.0064, 0.7629], ["Zr", 0.4889, 0.2224, 0.6349], ["Hf", 0.5038, 0.953, 0.9288], ["O", 0.508, 0.7399, 0.6555], ["O", 0.7764, 0.2092, 0.6419], ["O", 0.0427, 0.4982, 0.567], ["Zr", 0.8791, 0.2681, 0.7798], ["O", 0.3265, 0.5833, 0.6436], ["Zr", 0.0001, 0.0113, 0.8193], ["N", 0.5745, 0.0806, 0.5981], ["O", 0.8058, 0.9748, 0.8903], ["O", 0.7153, 0.2673, 0.8904], ["O", 0.2865, 0.9334, 0.6826], ["O", 0.4356, 0.5168, 0.719], ["Zr", 0.8696, 0.8954, 0.5344], ["O", 0.1713, 0.7106, 0.8849], ["O", 0.599, 0.5608, 0.5983], ["Zr", 0.7038, 0.4026, 0.6079], ["Hf", 0.7538, 0.8271, 0.9131], ["N", 0.0258, 0.5285, 0.8899], ["Zr", 0.5381, 0.6153, 0.8387], ["O", 0.7999, 0.7205, 0.7361], ["O", 0.0323, 0.2301, 0.7475], ["O", 0.0362, 0.8948, 0.694], ["Zr", 0.9375, 0.8544, 0.6415], ["O", 0.3802, 0.6413, 0.8776], ["Zr", 0.9921, 0.714, 0.8769], ["N", 0.6561, 0.6371, 0.4759], ["O", 0.2294, 0.5689, 0.824], ["Zr", 0.6698, 0.6243, 0.5436], ["O", 0.6485, 0.5878, 0.6999], ["Zr", 0.3134, 0.3995, 0.8031], ["N", 0.2274, 0.7364, 0.5912], ["Zr", 0.5001, 0.5476, 0.6601], ["N", 0.3176, 0.5393, 0.9489], ["Zr", 0.9146, 0.1551, 0.5969], ["N", 0.2662, 0.2816, 0.5014], ["Zr", 0.1928, 0.8669, 0.7369], ["N", 0.7841, 0.4598, 0.9572], ["O", 0.2678, 0.0261, 0.5269], ["N", 0.6825, 0.928, 0.7042], ["Zr", 0.2196, 0.5381, 0.891], ["O", 0.5088, 0.3316, 0.9543], ["O", 0.0003, 0.3935, 0.8125], ["N", 0.5715, 0.0966, 0.9747], ["O", 0.1297, 0.0951, 0.9652], ["O", 0.9153, 0.7541, 0.9414], ["Hf", 0.9846, 0.0702, 0.7127], ["O", 0.5121, 0.9432, 0.5071], ["Zr", 0.7941, 0.7639, 0.797], ["Zr", 0.3322, 0.7814, 0.6446], ["O", 0.5837, 0.5419, 0.8972], ["O", 0.3434, 0.9155, 0.8694], ["O", 0.568, 0.3128, 0.5751], ["Zr", 0.8505, 0.5597, 0.7092], ["O", 0.3237, 0.4484, 0.5702], ["O", 0.3349, 0.9355, 0.601], ["Zr", 0.1781, 0.8809, 0.5562], ["O", 0.3089, 0.9045, 0.7857], ["O", 0.4406, 0.8032, 0.9686], ["Zr", 0.676, 0.176, 0.5428], ["N", 0.8395, 0.4507, 0.6523], ["Zr", 0.2517, 0.073, 0.6433], ["O", 0.0286, 0.9713, 0.5072], ["Zr", 0.9242, 0.3843, 0.5343], ["Zr", 0.1939, 0.1724, 0.5499], ["Zr", 0.9272, 0.5653, 0.616], ["O", 0.5182, 0.0422, 0.7717], ["O", 0.1492, 0.1348, 0.8626], ["N", 0.8246, 0.1502, 0.7302], ["O", 0.7544, 0.8694, 0.6289], ["Zr", 0.7117, 0.2809, 0.6968], ["O", 0.4958, 0.175, 0.5193], ["O", 0.0278, 0.2479, 0.555], ["Hf", 0.0538, 0.2899, 0.8654], ["N", 0.1146, 0.6122, 0.4717], ["Hf", 0.7428, 0.1207, 0.8605], ["O", 0.6663, 0.6143, 0.7951], ["O", 0.6697, 0.9057, 0.9619], ["O", 0.8028, 0.7302, 0.8648], ["Hf", 0.2054, 0.5598, 0.5931], ["N", 0.3178, 0.2496, 0.7685], ["O", 0.9566, 0.6727, 0.815], ["O", 0.645, 0.8743, 0.8044], ["Zr", 0.5799, 0.4867, 0.7537], ["O", 0.7676, 0.2889, 0.4967], ["N", 0.9222, 0.1759, 0.8389], ["Zr", 0.1976, 0.2722, 0.7179], ["O", 0.6643, 0.1044, 0.4698], ["N", 0.5881, 0.1458, 0.6856], ["N", 0.0795, 0.5893, 0.9806], ["Hf", 0.4357, 0.0361, 0.5566], ["Zr", 0.4186, 0.3421, 0.5353], ["O", 0.222, 0.3686, 0.8612], ["O", 0.7112, 0.1684, 0.8025], ["O", 0.0895, 0.5795, 0.6424], ["Zr", 0.6894, 0.7685, 0.679], ["Zr", 0.966, 0.4724, 0.9455], ["N", 0.0167, 0.3, 0.9324], ["O", 0.2398, 0.7241, 0.6982], ["Zr", 0.4808, 0.9306, 0.8189], ["O", 0.2371, 0.8025, 0.5036], ["N", 0.6002, 0.6297, 0.9837], ["N", 0.4769, 0.4735, 0.8094], ["Zr", 0.6459, 0.3933, 0.9227], ["O", 0.1155, 0.0512, 0.5949], ["O", 0.8314, 0.843, 0.4748], ["Zr", 0.1967, 0.996, 0.8937], ["O", 0.9462, 0.4176, 0.4736], ["O", 0.9009, 0.0348, 0.651], ["N", 0.8663, 0.6934, 0.6568], ["Zr", 0.2691, 0.7597, 0.8294], ["Hf", 0.1842, 0.5506, 0.6973], ["O", 0.784, 0.4065, 0.7451], ["Zr", 0.4594, 0.179, 0.7359], ["N", 0.807, 0.2872, 0.5715]]}, "definitions": "The barrier for holes is the channel's valence edge less the insulator's, and that for electrons is the insulator's conduction edge less the channel's. By our own rule, the glass's valence edge passes over one filled level for every 20 anions, which in oxides usually puts it 0.2 to 0.7 eV under the highest, and with nitrogen can put it further. Its conduction edge passes over up to as many empty levels that are spread over fewer than ten atoms.", "run_times": ["r²SCAN and HSE06 on the channel's crystal in our DFT code (8 atoms): 44 s on 16 vCPUs (Intel Xeon).", "melt, quench and vibrations of the glass with PET-MAD, 6 runs (96 atoms): 1,234 to 2,062 s each on 4 vCPUs (AMD EPYC, Intel Xeon).", "r²SCAN relaxation of the glass in our DFT code, 6 runs (96 atoms): 210 to 703 s each on 16 vCPUs (AMD EPYC, Intel Xeon).", "levels of the glass in our DFT code, once with HSE06 and twice with dielectric-dependent PBE0, 6 runs (96 atoms): 245 to 537 s each on 16 vCPUs (AMD EPYC, Intel Xeon).", "melt and quench of the insulator on the channel with PET-MAD, 10 runs (228 atoms): 616 to 1,154 s each on 16 vCPUs (AMD EPYC, Intel Xeon).", "r²SCAN relaxation of the stack in our DFT code, 10 runs (228 atoms): 273 to 1,086 s each on 16 vCPUs (AMD EPYC, Intel Xeon)."]}